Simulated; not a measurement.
{"step": "Ni(iPr-amd)2* → Ni(CH3CH(CH3)NC(CH2)NCH(CH3)CH3)(iPr-amd)* + H*", "covered_by": "Cl*, 6 in the cell, or 3.9 a nm²", "abbreviations": {"iPr-amd": "N,N'-diisopropylacetamidinate, C8H17N2"}, "face": "NiSi(111)", "about": "Part of a network of reactions for the thermal atomic layer deposition of NiSi on itself. The slab was cut from the crystal at rev-vdW-DF2's lattice (a = 5.156, b = 3.364, c = 5.600 Å), and is 8.2 Å thick, with its lowest 57% of atoms held and Ni and Si outermost. In rev-vdW-DF2 it had the lowest surface energy, by only 1 to 3%, of 39 endings of 9 low-index faces that aren't polar, each in its smallest cell, at chemical potentials midway between those of the film's equilibria with its two neighbouring solids. In rev-vdW-DF2's tests of this slab with Cl, CO and an adatom, a finer k-mesh than the energies' moved an energy of adsorption by up to 0.01 eV (0.8%), a wider cell (where the site was the same) by 0.009 eV (0.7%), and more held layers by 0.03 eV (2.3%), where the percentages are of those energies' mean size.", "method": "Plane-wave PAW DFT in our DFT code. rev-vdW-DF2 made the structures and vibrations, from starts that learned potentials proposed, and r²SCAN+rVV10, optB88-vdW and RPBE are single points on those structures. optB88-vdW is close kin to rev-vdW-DF2, so their agreement shows little. RPBE has no dispersion, so it binds large fragments too weakly, to the slab and to each other. A star marks what is adsorbed. Energies are electronic, with no zero-point energy unless they say so. PET-MAD ran with D3 dispersion. The slab is Ni56Si64, with its lowest 68 atoms held, in a cell of 1.54 nm² by 27.5 Å, with a dipole correction. Its k-mesh is 2×2 shifted for structures and 3×3 shifted for energies, which are extrapolated from a Gaussian smearing of 0.2 eV. Each energy had a search for lower electronic states. rev-vdW-DF2's also tested for a magnet, and the other methods have spin only where it found one. In a bond or a structure the slab's atoms are marked (s) and the layer's (l), and z is from the slab's highest atom under the layer alone. Atoms count as bonded within 1.22 times the sum of their covalent radii plus 0.1 Å, and hollows of different stacking aren't told apart. Wavenumbers are with the slab held still, so by the reduced mass the stretch of a bond to one of its atoms is too low, by up to about half where that atom is much the lighter. The layer is held still too, so the stretch of a heavy atom's bond to one of its light atoms can be several times too low. The layer's copies are spectators, and whatever the equation names is added to them. Every structure has that same count, which stay whole on the slab but are arranged anew, and its energy is taken against the layer alone, as its own search arranged it, which needn't be the lowest way. What is added can squeeze the spectators into the rest of a small cell, which can cost more than on a wide face at this coverage. Only a metal atom that is added, bare or in a complex, may bond to spectators, and not if one of its ligands is their like. Any other bond to one counts as another species, and so as another step. Whether such a layer would form, or last at a process's temperature, isn't tested here. Each reactant and product is at its lowest found, in a cell of its own with the whole layer. But Ni(iPr-amd)2* was sought by landing the free molecule, so a lower form may lie behind a barrier. A path may pass through such a form, and the values still count from the given one.", "the_layer_alone_in_rev-vdW-DF2": {"copies_by_their_bonds": {"Cl to 1 Si": 6}}, "search": "The learned potential PET-MAD began 18 scans and 40 guesses with the bonds half made, tried tops in 64 further arrangements of the spectators, and refined the lowest. A further search put DFT's top on the clean face among the spectators. DFT tried only the lowest few paths, and a lower one may exist. Moves between sites, of the spectators too, are taken to be faster than the step.", "known_errors": ["Against 15 barriers of small molecules on Ru, Rh, Ir and NiAl, derived from measurements (three are those of functionals that match molecular beams, one of them RPBE), the mean absolute error was 0.41 eV (46% of the mean size) in rev-vdW-DF2, 0.50 (55%) in r²SCAN+rVV10, 0.35 (39%) in optB88-vdW and 0.16 (18%) in RPBE. On average rev-vdW-DF2 put the 7 from the gas 0.56 eV (77%) too low, the 5 splittings on the surface 0.29 eV (31%) too low and the 3 recombinations 0.28 eV (22%) too high. In rev-vdW-DF2, 29 differences between them of over 0.2 eV (0.87 on average) were 58% off, and 86% had the right sign. So rev-vdW-DF2 missed our pass mark (0.2 eV and 25%, with differences under 50% off and 85% right in sign). RPBE met it. Trends between faces are barely tested. No measured case had a halogen, a precursor or a large ligand, or was on Mo or a silicide.", "In all 26 whole reactions that were checked against tabulated enthalpies (of metal halides, carbonyls and RuO₄), all four methods put the way from the gaseous precursor to the film too far uphill, by a mean 1.6 to 1.9 eV a molecule (47% to 57% of the mean size). Their spread doesn't show this error, and how it's shared among the steps is unknown.", "That check is of clean faces. Among spectators only two values were checked, water's binding among O on Ru and CO's barrier to burning among O on Rh (with 0.44 of a layer, against the measured 0.5), and the mean absolute error was 0.18 eV (20% of the mean size) in rev-vdW-DF2, 0.33 (37%) in r²SCAN+rVV10, 0.18 (21%) in optB88-vdW and 0.27 (30%) in RPBE. These are too few for a pass.", "A lower arrangement may exist. A fragment that is no step's reactant has seldom had such a start.", "Of 161 random states and tops on covered faces, a search twice as long from another seed found one lower by over 0.1 eV for 29 (18%), by 1.12 eV at most, and only a higher one for 25. It found one for 1 of the 2 that had none.", "In 14 random cases with no spin in the narrower cells, VASP's r²SCAN+rVV10 gave the saddles' heights over their two ends within 0.008 eV of this program's on average (1.0% of their mean size), and 0.04 eV at worst."], "outcome": "The top is a saddle that was converged on DFT's forces, with a negative curvature along its mode. DFT relaxations from its two sides gave the structures before and after it. Those could stop at 0.05 eV/Å, so either may be a shelf and no true minimum.", "top_above_the_reactants_eV": {"covered": {"rev-vdW-DF2": 1.47, "r²SCAN+rVV10": 1.45, "optB88-vdW": 1.5, "RPBE": 1.72, "range": "0.27 eV, 18% of their mean size (0.05 eV without RPBE)"}, "clean": {"rev-vdW-DF2": 1.15, "r²SCAN+rVV10": 1.2, "optB88-vdW": 1.21, "RPBE": 1.39}}, "top_above_the_free_molecule_eV": {"covered": {"rev-vdW-DF2": -0.81, "r²SCAN+rVV10": -1.11, "optB88-vdW": -1.13, "RPBE": 3.64, "range": "4.77 eV, 285% of their mean size (0.32 eV without RPBE)", "signs": "differ, but only by RPBE's"}, "clean": {"rev-vdW-DF2": -2.42, "r²SCAN+rVV10": -2.68, "optB88-vdW": -2.59, "RPBE": 1.29}}, "rise_of_the_top_from_the_clean_face_eV": {"rev-vdW-DF2": 1.6, "r²SCAN+rVV10": 1.57, "optB88-vdW": 1.46, "RPBE": 2.35, "range": "0.89 eV, 51% of their mean size (0.14 eV without RPBE)", "signs": "agree"}, "entrance": "PET-MAD pressed the molecule through the layer onto the slab and lifted it off in several ways, and DFT relaxed only the highest point of the lowest one or two, with the height of its centre held and springs that keep its bonds from stretching far, which can raise it. A point whose layer then moved by over 0.8 Å is passed over, so the easiest way in may be lower. It lay 2.0 Å from the slab, and at -0.06 eV against the free molecule in rev-vdW-DF2. So no clear barrier over the gas was seen, but the potential may hide one further in. The layer moved by up to 0.5 Å in that relaxation, so a point further in may lie higher.", "rates": {"about": "By transition-state theory, at kT/h over the highest in free energy of the top and the two sides, with no tunnelling, diffusion or count of equivalent paths. Where two fragments meet, a constant is per site, and is to be multiplied by both coverages. The adsorbate's atoms vibrate harmonically on a rigid slab, with imaginary modes and those under 50 cm⁻¹ raised to that, which understates the entropy of what is loosely bound. They leave out the layer's own vibrations and the entropy of its arrangements. The products apart have no energy here, so no rise to them is counted.", "°C": [200, 300, 400], "forward": {"rev-vdW-DF2_zero_point_change_to_the_top_eV": -0.16, "rev-vdW-DF2_prefactor_over_the_top_at_300_°C_per_s": "1.2e+12", "log10_rate_constant_per_s": {"rev-vdW-DF2": [-1.8, 0.6, 2.4], "r²SCAN+rVV10": [-1.7, 0.8, 2.5], "optB88-vdW": [-2.2, 0.4, 2.2], "RPBE": [-4.5, -1.6, 0.5], "range": [2.8, 2.4, 2.0], "range_without_RPBE": [0.5, 0.4, 0.3]}}, "from_the_gas": {"about": "Of an ideal gas that is trapped at every collision, and then either leaves or takes this step, on 15 sites a nm². It assumes a free way to where the path begins, which may be a ready hole in the layer, so the real chance may be orders of magnitude lower.", "collisions_per_site_and_s_at_10_Pa": [4400.0, 4000.0, 3700.0], "log10_chance_per_collision_if_the_way_in_is_free": {"rev-vdW-DF2": [-2.5, -4.0, -5.0], "r²SCAN+rVV10": [-0.1, -1.4, -2.8], "optB88-vdW": [0.0, -1.2, -2.6], "RPBE": [-49.9, -43.1, -38.3], "range": [49.9, 41.9, 35.7], "range_without_RPBE": [2.5, 2.8, 2.4]}}}, "in_rev-vdW-DF2": {"apart": {"Ni(iPr-amd)2*": "Ni to 1 Ni and 3 Si; N to 1 Si (×2)"}, "along_the_path": {"before": {"eV_against_the_top_on_the_structures_mesh": -1.47, "parting_C2–H4_Å": 1.1, "bonded": "Ni to 1 Ni and 3 Si; N to 1 Si (×2)"}, "top": {"eV_against_the_top_on_the_structures_mesh": 0.0, "parting_C2–H4_Å": 2.31, "bonded": "Ni to 1 Ni and 3 Si; H to 1 Si; N to 1 Ni; N to 1 Si (×2)"}, "after": {"eV_against_the_top_on_the_structures_mesh": -0.28, "parting_C2–H4_Å": 3.18, "bonded": "Ni to 1 Ni and 3 Si; H to 1 Ni and 1 Si; N to 1 Ni; N to 1 Si (×2)"}}, "at_the_top": {"bonds_to_the_slab_Å": {"Ni1–Si(s)": [2.2, 2.25, 2.65], "Ni1–Ni(s)": [2.4], "H4–Si(s)": [1.51], "N7–Ni(s)": [2.13], "N18–Si(s)": [1.82], "N34–Si(s)": [1.86]}, "own_bonds_Å": {"C2–C6": 1.36, "Ni1–N7": 2.01, "C6–N7": 1.4, "N7–C8": 1.5, "C8–C10": 1.51, "C8–C14": 1.54, "C6–N18": 1.42, "N18–C19": 1.5, "C19–C21": 1.53, "C19–C25": 1.54, "C29–C33": 1.51, "Ni1–N34": 2.04, "C33–N34": 1.45, "N34–C35": 1.51, "C35–C37": 1.53, "C35–C41": 1.52, "C33–N45": 1.27, "N45–C46": 1.47, "C46–C48": 1.53, "C46–C52": 1.53}, "bader_charge_e": -2.0, "bader_charges_e": {"Ni1": 0.1, "C2": -0.04, "C6": 0.66, "N7": -1.02, "C8": 0.32, "C10": 0.01, "C14": 0.01, "N18": -1.36, "C19": 0.31, "C21": 0.01, "C25": 0.03, "C29": 0.01, "C33": 0.99, "N34": -1.3, "C35": 0.29, "C37": 0.01, "C41": 0.02, "N45": -1.12, "C46": 0.35, "C48": 0.03, "C52": 0.02}, "work_function_eV": {"the_layer_alone": 5.44, "with_it": 4.21}, "wavenumbers_cm-1": "61 70 81 85 88 104 108 116 122 125 134 142 145 154 156 159 165 177 188 197 205 223 226 236 239 250 254 259 265 276 282 288 315 323 325 329 336 341 353 363 376 401 421 440 444 457 482 505 507 522 562 572 605 626 664 689 708 754 797 798 801 851 853 891 898 899 903 904 915 926 927 934 939 941 949 970 993 1011 1019 1085 1098 1100 1107 1108 1114 1116 1128 1133 1143 1155 1163 1172 1230 1285 1293 1297 1309 1312 1324 1336 1341 1344 1349 1350 1354 1363 1364 1365 1369 1373 1378 1414 1418 1422 1424 1427 1428 1431 1433 1436 1440 1441 1450 1452 1453 1454 1457 1459 1462 1516 1659 1962 2848 2908 2919 2934 2941 2945 2945 2946 2956 2958 2959 2969 2988 3001 3002 3004 3006 3008 3014 3016 3022 3025 3028 3029 3031 3032 3037 3054 3059 3070 3098 3112 3202", "to_the_nearest_spectators_Å": ["H47–Cl(l) 2.51", "H4–Cl(l) 2.59", "H38–Cl(l) 2.68"], "structure_Å": "Ni1 0.00 0.00 1.34; C2 3.39 -1.93 2.83; H3 3.19 -2.94 3.18; H4 3.57 -2.95 0.76; H5 4.43 -1.61 2.83; C6 2.42 -1.10 2.38; N7 1.09 -1.49 2.13; C8 0.62 -2.62 2.99; H9 1.27 -3.50 2.77; C10 -0.81 -2.97 2.69; H11 -1.18 -3.72 3.41; H12 -0.94 -3.41 1.69; H13 -1.43 -2.07 2.76; C14 0.72 -2.28 4.48; H15 -0.05 -1.52 4.74; H16 0.51 -3.18 5.07; H17 1.71 -1.90 4.78; N18 2.68 0.23 1.96; C19 3.81 0.98 2.61; H20 4.74 0.76 2.05; C21 3.55 2.49 2.56; H22 4.51 3.03 2.64; H23 3.06 2.81 1.63; H24 2.92 2.81 3.40; C25 4.06 0.64 4.09; H26 4.61 -0.29 4.26; H27 3.13 0.59 4.66; H28 4.67 1.46 4.51; C29 -2.63 2.40 3.90; H30 -2.09 2.61 4.83; H31 -3.67 2.18 4.15; H32 -2.60 3.30 3.27; C33 -2.01 1.23 3.18; N34 -0.83 1.54 2.38; C35 0.26 2.23 3.18; H36 1.13 2.14 2.51; C37 0.06 3.71 3.46; H38 -0.43 4.22 2.62; H39 1.04 4.18 3.58; H40 -0.52 3.91 4.37; C41 0.57 1.45 4.45; H42 -0.29 1.43 5.14; H43 0.85 0.42 4.23; H44 1.40 1.94 4.98; N45 -2.36 0.00 3.22; C46 -3.43 -0.51 4.10; H47 -3.33 -1.60 4.00; C48 -3.20 -0.21 5.59; H49 -2.16 -0.45 5.87; H50 -3.86 -0.85 6.19; H51 -3.40 0.83 5.86; C52 -4.84 -0.17 3.63; H53 -4.94 -0.30 2.54; H54 -5.56 -0.85 4.12; H55 -5.14 0.86 3.88; Si(s) -0.92 1.90 0.56; Si(s) -1.13 -0.84 -0.34; Ni(s) 0.98 -1.74 0.03; Si(s) 2.37 0.19 0.16; Si(s) 3.27 -2.17 -0.50; Cl(l) -3.84 -2.95 1.95; Cl(l) 5.84 -3.71 1.76; Cl(l) 0.72 6.55 1.98"}}, "notes": ["Ni(iPr-amd)2* is bound differently on the clean face (Ni to 2 Ni and 3 Si; N to 1 Si (×2)), so the two faces' values are of unlike states.", "In RPBE the reactant lies above the free molecule at this structure, so barriers and rates from that state mean little there."], "doubts": ["Some of these results are doubtful; see the notes after them."], "notes_on_the_results": {"doubts": ["Ni(iPr-amd)2*, with the layer, moves an atom of the slab by about 0.89 Å, so it doesn't simply lie on the face as that was cut.", "In rev-vdW-DF2 1 of 5 starts of Ni(iPr-amd)2* didn't stay as they were. The lowest of those became Ni(iPr-amd)* + iPr-amd*, 0.06 eV below the given state, which may be short-lived.", "On a rigid slab the saddle has no imaginary mode, so its lowest one is left out of the rates.", "The top, with the layer, moves an atom of the slab by about 0.98 Å, so it doesn't simply lie on the face as that was cut."]}, "run_times": ["a search for a fragment's layers with the learned potential PET-MAD (144 atoms): 4,273 s on 16 vCPUs (AMD EPYC).", "anneals by molecular dynamics, and relaxations with a learned potential, and not DFT (126 atoms): 95 s on one shared H100.", "relaxations with a learned potential, and not DFT (126 atoms): 1 s on one shared H100.", "rev-vdW-DF2 relaxation of a slab in our DFT code, 5 runs (126 atoms): 115 to 397 s each on 16 vCPUs (AMD EPYC, Intel Xeon).", "rev-vdW-DF2 single point on a slab in our DFT code, with a search for lower electronic states, 4 runs (126 to 181 atoms): 57 to 1,082 s each on 16 vCPUs (AMD EPYC, Intel Xeon).", "a search for a fragment's poses with the learned potential PET-MAD (175 atoms): 8,866 s on 16 vCPUs (Intel Xeon).", "a search for a step's saddles with the learned potential PET-MAD, 3 runs (175 to 181 atoms): 1,161 to 2,787 s each on 16 vCPUs (AMD EPYC, Intel Xeon).", "a search for a fragment's poses among spectators with the learned potential PET-MAD (181 atoms): 2,533 s on 16 vCPUs (AMD EPYC).", "rev-vdW-DF2 search for a saddle and its ends in our DFT code, with the learned potential PET-MAD choosing the steps (181 atoms): 1,028 s on 16 vCPUs (AMD EPYC).", "r²SCAN+rVV10 single point on a slab in our DFT code, with a search for lower electronic states, 2 runs (126 to 181 atoms): 786 to 955 s each on 16 vCPUs (Intel Xeon).", "optB88-vdW single point on a slab in our DFT code, with a search for lower electronic states, 2 runs (126 to 181 atoms): 82 to 225 s each on 16 vCPUs (AMD EPYC, Intel Xeon).", "RPBE single point on a slab in our DFT code, with a search for lower electronic states, 2 runs (126 to 181 atoms): 75 to 110 s each on 16 vCPUs (AMD EPYC, Intel Xeon).", "rev-vdW-DF2 force constants of an adsorbate by finite differences in our DFT code, 10 runs (181 atoms): 916 to 4,408 s each on 16 vCPUs (AMD EPYC, Intel Xeon)."]}